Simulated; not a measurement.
{"material": "amorphous SiO₂/largely crystalline HfO₂ with an oxide layer of 50% In and 50% Mo", "family": "dipole layers between amorphous silica and largely crystalline hafnia", "design": {"dopant": "Mo", "codopant": "In", "share": 50}, "added_cations_1e14_per_cm2": {"In": 3.63, "Mo": 3.63}, "method": "Learned potentials made this structure. NEP89 quenched the two films, and PET-MAD relaxed them, and then, with every mass set to 25 u, melted the middle of the stack at 5000 K, held it at 3200 K for 4.5 ps, cooled it to 1400 K in 9 ps and then to 100 K, and relaxed it. r²SCAN at 500 eV (PAW, Γ point, dipole correction) then relaxed it for up to 12 steps, towards 0.12 eV/Å. Atoms tagged 0 stayed where the potentials put them, and those tagged 2 moved as one body. The undoped stacks' and crystalline oxides' values were calculated beforehand in the DFT code, with the same PAW files. A threshold shift is the vacuum step of a blank, which is the same stack with a layer of HfO₂, less this stack's.", "check_against_measurements": "This method missed its check: for six elements, differences between mean shifts were 0.32 V off, where 0.25 was allowed and predicting no change gives 0.44. That supports a large change's direction, and not its size. The other quantities are unchecked. No measured shift was compared for In. No measured shift was compared for Mo.", "limits": "There is no silicon channel, gate metal or fixed charge, and the layer was put at the interface by hand. The potentials have no explicit long-range electrostatics. PET-MAD's energies favour large dipoles more than r²SCAN's do, so it probably exaggerates differences between layers. The slab's free faces can set its gap. The melt's height is fixed by an assumed volume for each oxide, which the added thickness mostly repeats.", "note": "This is one small glass. Its step scatters from glass to glass by 0.6 to 1.2 V, depending on the layer, so only the mean of many is a prediction. A state's shares are as the DFT code divides it among the atoms, and another division would give other shares.", "zero_of_the_shifts": "The blank only adds HfO₂ to HfO₂, which should shift nothing, yet its vacuum step lies 0.26 ± 0.05 V from that of the stack with no layer, for an unknown cause. So the zero of these shifts is unsure by about that much, and those from the blank were mostly more negative than the measured ones. This layer's mean shift is negative from the blank and positive from the stack with no layer, so the calculation doesn't show which way it moves a threshold.", "threshold_shift_of_all_cells_V": {"mean": -0.236, "standard_error": 0.079, "cells": 126, "mean_from_the_stack_with_no_layer": 0.022}, "r2SCAN": {"vacuum_step_hafnia_less_silica_eV": 0.276, "slab_gap_eV": 0.988, "highest_filled_state_shares": {"Si": 0.0, "O": 0.96, "Hf": 0.03, "Mo": 0.0, "In": 0.0}, "lowest_empty_state_shares": {"Si": 0.02, "O": 0.42, "Hf": 0.0, "Mo": 0.55, "In": 0.01}, "threshold_shift_V": -2.193, "largest_force_left_eV_per_angstrom": 0.836, "dopants": {"In": {"effective_coordination_number": 4.47, "oxygen_bond_angstrom": 2.094, "share_of_its_oxygens_on_Si": 0.39, "share_of_its_oxygens_on_Hf": 0.44}, "Mo": {"effective_coordination_number": 3.66, "oxygen_bond_angstrom": 1.764, "share_of_its_oxygens_on_Si": 0.31, "share_of_its_oxygens_on_Hf": 0.25}}, "Si_O_Si_bridges": 41, "oxygens_on_one_Si": 14, "O_O_bonds": 0}, "structure_from_the_learned_potentials": {"cell_angstrom": [10.5, 10.5, 30.0], "elements": "Si Si O O Si O Si O O O O O Si O O O Si O O O O Si O O Si O O O O O Si O O O O O O Si O O Si O O O Si O O O O O O Si O Si O O O Si O Si Si O Si Si Si Si Si O Si O Si O O O O Hf O Hf O O Hf O O Hf Hf Hf O Hf Hf O Hf O O O O O O O O Hf Hf O O O Hf Hf O Hf O O O O O Hf O O Hf Hf O O O Hf O O O O O Hf O O O Hf Hf O O O O Hf Hf Hf O O O O O Mo Mo O O In O O Mo O In Mo In In O O O O O O O O O O O O", "tags": "11101100101010010100111100111001100011101110011100100000011110100000011022212222111112112111122221212221221222112112221111211121112221221121212111111111111111111111111111", "positions_angstrom": [[9.47, 6.832, 16.032], [8.371, 2.157, 10.81], [9.502, 7.766, 9.975], [8.092, 8.083, 7.766], [0.26, 3.049, 9.035], [0.193, 6.441, 17.027], [3.524, 4.917, 7.792], [3.116, 3.634, 6.847], [2.486, 8.421, 10.187], [4.098, 6.416, 5.3], [4.375, 3.506, 11.51], [0.769, 2.7, 5.871], [9.559, 7.214, 11.501], [2.774, 8.664, 6.27], [2.64, 6.227, 7.433], [6.596, 10.097, 12.49], [5.498, 5.743, 5.932], [0.597, 4.329, 9.898], [1.29, 6.825, 5.344], [4.812, 10.078, 5.864], [4.902, 9.557, 10.449], [4.386, 4.932, 10.72], [9.471, 5.9, 14.671], [4.455, 0.962, 12.041], [6.309, 0.128, 6.058], [5.06, 5.32, 7.438], [4.169, 8.845, 12.867], [3.37, 5.861, 11.553], [3.575, 4.592, 9.353], [6.863, 2.955, 7.501], [2.055, 2.389, 6.827], [5.299, 1.997, 9.522], [0.549, 6.639, 11.861], [10.346, 6.828, 7.685], [1.585, 2.335, 8.385], [8.13, 5.674, 8.779], [1.539, 8.5, 13.83], [7.226, 1.043, 12.855], [6.651, 2.175, 11.73], [6.619, 6.899, 5.876], [9.289, 4.292, 14.62], [10.147, 1.916, 10.176], [8.336, 6.119, 11.478], [3.594, 10.123, 8.299], [2.75, 7.057, 6.039], [7.812, 1.387, 9.527], [5.986, 5.291, 10.471], [10.252, 3.727, 15.858], [6.418, 1.572, 5.299], [9.166, 7.465, 5.444], [8.727, 1.306, 12.184], [3.431, 10.082, 6.693], [10.021, 4.987, 5.934], [7.791, 7.989, 6.159], [2.642, 0.963, 6.329], [6.151, 4.342, 5.325], [6.517, 0.387, 7.643], [5.021, 9.891, 12.058], [9.276, 8.403, 12.598], [3.425, 9.618, 9.785], [5.097, 2.135, 11.139], [9.66, 3.036, 7.854], [7.62, 5.22, 10.306], [9.029, 7.041, 8.605], [10.364, 6.546, 6.074], [6.956, 3.012, 5.868], [6.589, 1.735, 8.528], [8.534, 3.008, 5.472], [9.867, 3.431, 6.279], [7.996, 6.722, 16.56], [6.766, 2.604, 15.53], [7.341, 9.453, 5.606], [5.986, 7.337, 24.695], [8.378, 9.086, 22.688], [3.179, 0.336, 24.643], [5.47, 5.897, 19.696], [5.657, 2.087, 22.884], [9.795, 0.333, 23.173], [5.986, 0.337, 24.695], [3.129, 9.087, 22.686], [1.656, 7.302, 18.609], [2.269, 4.622, 13.646], [7.587, 7.165, 19.628], [8.681, 8.974, 20.165], [0.016, 4.403, 17.887], [7.13, 9.086, 24.273], [1.779, 3.351, 20.684], [0.155, 2.025, 20.246], [4.544, 7.336, 23.168], [1.634, 2.379, 12.079], [2.407, 5.248, 20.734], [5.188, 10.251, 18.418], [4.751, 7.299, 21.096], [5.657, 5.586, 22.883], [3.128, 2.088, 22.686], [0.737, 0.333, 24.699], [3.128, 5.59, 22.686], [6.948, 4.787, 20.609], [8.427, 3.837, 24.647], [8.774, 5.635, 20.368], [1.882, 5.584, 24.273], [5.986, 3.838, 24.697], [0.407, 9.085, 22.885], [10.055, 0.0, 21.025], [7.131, 5.586, 24.274], [1.882, 2.084, 24.273], [9.625, 7.373, 21.116], [7.131, 2.085, 24.274], [0.736, 3.834, 24.701], [3.177, 3.836, 24.641], [5.678, 4.949, 17.986], [2.28, 4.337, 16.409], [8.378, 2.087, 22.689], [4.209, 3.959, 17.253], [10.239, 0.23, 14.368], [3.178, 7.337, 24.644], [9.794, 7.334, 23.174], [4.545, 3.837, 23.169], [8.584, 1.63, 19.603], [0.42, 2.583, 18.427], [9.573, 3.734, 21.08], [5.019, 9.144, 20.23], [0.406, 5.584, 22.887], [7.811, 3.732, 14.864], [2.067, 2.066, 14.775], [2.997, 9.032, 19.234], [0.406, 2.085, 22.888], [3.602, 2.136, 20.353], [4.266, 4.072, 20.996], [3.622, 2.591, 18.431], [0.738, 7.334, 24.698], [1.883, 9.083, 24.272], [9.794, 3.834, 23.174], [4.325, 0.33, 21.115], [8.427, 7.337, 24.648], [8.427, 0.335, 24.646], [1.92, 7.312, 20.736], [1.464, 9.368, 20.714], [4.546, 0.338, 23.17], [7.001, 0.834, 18.585], [5.656, 9.087, 22.882], [5.834, 2.031, 19.789], [8.378, 5.588, 22.688], [7.215, 1.871, 16.879], [5.354, 8.827, 16.204], [1.11, 1.045, 11.149], [1.515, 3.632, 14.915], [8.144, 9.586, 18.223], [5.286, 3.219, 15.724], [7.396, 2.788, 20.864], [10.305, 3.804, 13.428], [9.752, 8.363, 15.489], [10.39, 9.104, 13.966], [6.856, 1.459, 14.326], [2.604, 7.716, 12.124], [3.941, 9.225, 17.229], [6.912, 8.056, 17.521], [1.201, 4.663, 11.835], [3.347, 5.683, 19.015], [8.801, 4.731, 18.574], [0.657, 10.18, 12.046], [8.275, 3.75, 10.584], [2.573, 0.526, 10.286], [2.77, 7.814, 16.995], [0.737, 5.537, 19.399], [0.304, 8.735, 19.176], [6.896, 9.855, 20.428], [5.248, 7.7, 18.652], [1.874, 0.832, 20.332], [3.146, 10.497, 16.467]]}, "structure_after_r2SCAN": {"cell_angstrom": [10.5, 10.5, 30.0], "elements": "Si Si O O Si O Si O O O O O Si O O O Si O O O O Si O O Si O O O O O Si O O O O O O Si O O Si O O O Si O O O O O O Si O Si O O O Si O Si Si O Si Si Si Si Si O Si O Si O O O O Hf O Hf O O Hf O O Hf Hf Hf O Hf Hf O Hf O O O O O O O O Hf Hf O O O Hf Hf O Hf O O O O O Hf O O Hf Hf O O O Hf O O O O O Hf O O O Hf Hf O O O O Hf Hf Hf O O O O O Mo Mo O O In O O Mo O In Mo In In O O O O O O O O O O O O", "tags": "11101100101010010100111100111001100011101110011100100000011110100000011022212222111112112111122221212221221222112112221111211121112221221121212111111111111111111111111111", "positions_angstrom": [[9.863, 6.466, 16.093], [8.393, 2.061, 10.784], [9.473, 7.74, 9.998], [8.092, 8.083, 7.766], [0.249, 2.965, 9.058], [0.586, 6.046, 17.071], [3.524, 4.917, 7.792], [3.116, 3.634, 6.847], [2.49, 8.376, 10.146], [4.098, 6.416, 5.3], [4.398, 3.484, 11.513], [0.769, 2.7, 5.871], [9.568, 7.121, 11.501], [2.774, 8.664, 6.27], [2.64, 6.227, 7.433], [6.606, 10.03, 12.47], [5.498, 5.743, 5.932], [0.574, 4.198, 9.995], [1.29, 6.825, 5.344], [4.812, 10.078, 5.864], [4.882, 9.574, 10.439], [4.466, 4.905, 10.705], [9.926, 5.542, 14.725], [4.511, 0.962, 12.056], [6.309, 0.128, 6.058], [5.06, 5.32, 7.438], [4.116, 8.892, 12.856], [3.83, 6.022, 11.623], [3.553, 4.646, 9.37], [6.863, 2.955, 7.501], [2.055, 2.389, 6.827], [5.342, 2.014, 9.553], [0.558, 6.508, 11.786], [10.346, 6.828, 7.685], [1.585, 2.335, 8.385], [8.13, 5.674, 8.779], [1.619, 8.256, 13.794], [7.338, 0.914, 12.848], [6.746, 2.112, 11.767], [6.619, 6.899, 5.876], [9.533, 3.955, 14.686], [10.157, 1.782, 10.139], [8.384, 5.994, 11.462], [3.594, 10.123, 8.299], [2.75, 7.057, 6.039], [7.818, 1.332, 9.489], [6.076, 5.085, 10.366], [10.77, 3.358, 15.724], [6.418, 1.572, 5.299], [9.166, 7.465, 5.444], [8.796, 1.093, 12.067], [3.431, 10.082, 6.693], [10.021, 4.987, 5.934], [7.791, 7.989, 6.159], [2.642, 0.963, 6.329], [6.151, 4.342, 5.325], [6.517, 0.387, 7.643], [5.025, 9.88, 12.051], [9.275, 8.207, 12.688], [3.4, 9.61, 9.788], [5.166, 2.135, 11.179], [9.66, 3.036, 7.854], [7.681, 5.114, 10.274], [9.029, 7.041, 8.605], [10.364, 6.546, 6.074], [6.956, 3.012, 5.868], [6.589, 1.735, 8.528], [8.534, 3.008, 5.472], [9.867, 3.431, 6.279], [8.391, 6.289, 16.598], [7.088, 2.244, 15.735], [7.341, 9.453, 5.606], [6.399, 6.91, 24.839], [8.791, 8.659, 22.832], [3.591, -0.091, 24.787], [5.783, 5.352, 19.942], [6.07, 1.66, 23.028], [10.208, -0.094, 23.317], [6.398, -0.09, 24.84], [3.541, 8.661, 22.83], [2.06, 6.892, 18.756], [2.143, 4.437, 13.54], [8.201, 6.768, 19.657], [9.16, 8.546, 20.29], [0.304, 4.033, 17.961], [7.542, 8.659, 24.417], [2.163, 2.919, 20.839], [0.575, 1.607, 20.323], [4.957, 6.91, 23.313], [1.436, 2.008, 12.362], [2.751, 4.809, 20.897], [5.584, 9.782, 18.568], [5.149, 6.853, 21.262], [6.07, 5.159, 23.027], [3.541, 1.661, 22.83], [1.149, -0.094, 24.843], [3.541, 5.163, 22.83], [7.376, 4.384, 20.762], [8.839, 3.411, 24.791], [9.22, 5.225, 20.506], [2.294, 5.157, 24.418], [6.398, 3.411, 24.841], [0.819, 8.658, 23.03], [10.51, -0.411, 21.164], [7.544, 5.159, 24.418], [2.294, 1.658, 24.418], [10.065, 6.951, 21.277], [7.543, 1.659, 24.418], [1.149, 3.408, 24.846], [3.589, 3.41, 24.786], [6.11, 4.49, 18.204], [2.893, 4.18, 16.358], [8.79, 1.661, 22.833], [4.598, 3.594, 17.476], [10.363, -0.034, 14.399], [3.59, 6.91, 24.789], [10.206, 6.907, 23.318], [4.958, 3.411, 23.313], [9.006, 1.185, 19.718], [0.827, 2.254, 18.504], [9.986, 3.301, 21.204], [5.445, 8.687, 20.389], [0.818, 5.158, 23.031], [8.175, 3.446, 15.354], [2.702, 1.92, 14.768], [3.416, 8.575, 19.379], [0.818, 1.658, 23.033], [4.029, 1.69, 20.495], [4.674, 3.7, 21.098], [3.977, 2.181, 18.579], [1.15, 6.908, 24.842], [2.295, 8.656, 24.417], [10.206, 3.407, 23.318], [4.713, -0.127, 21.247], [8.84, 6.91, 24.792], [8.84, -0.092, 24.79], [2.31, 6.866, 20.858], [1.92, 8.967, 20.879], [4.958, -0.089, 23.315], [7.405, 0.355, 18.738], [6.069, 8.66, 23.027], [6.24, 1.591, 19.955], [8.79, 5.162, 22.833], [7.512, 1.34, 16.98], [5.79, 8.289, 16.384], [0.996, 0.827, 11.233], [2.035, 3.427, 15.006], [8.559, 9.16, 18.33], [5.611, 2.848, 15.91], [7.834, 2.368, 20.988], [9.821, 3.458, 13.172], [10.044, 8.037, 15.582], [10.481, 8.832, 14.014], [7.182, 1.305, 14.354], [2.679, 7.616, 12.062], [4.38, 8.767, 17.364], [7.348, 7.532, 17.74], [0.734, 4.46, 11.989], [3.681, 5.184, 19.136], [9.13, 4.25, 18.703], [0.63, 9.839, 11.974], [8.37, 3.651, 10.502], [2.507, 0.479, 10.336], [3.19, 7.363, 17.153], [1.045, 5.109, 19.493], [0.734, 8.333, 19.331], [7.327, 9.396, 20.528], [5.693, 7.185, 18.887], [2.299, 0.418, 20.391], [3.625, 10.006, 16.521]]}, "run_times": ["melt and quench of 2 cells with the learned potential PET-MAD, 64 runs (170 atoms): 1,964 to 9,350 s each on 4 vCPUs (AMD EPYC, Intel Xeon).", "r²SCAN relaxation, 128 runs (170 atoms): 116 to 1,309 s each on 16 vCPUs (AMD EPYC, Intel Xeon).", "HSE06 single point, 4 runs (170 atoms): 805 to 995 s each on 16 vCPUs (Intel Xeon)."]}